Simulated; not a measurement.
{"formula": "NiCu", "space_group": "I4_1/amd", "property": "relaxed structure and formation energy", "method": {"name": "r²SCAN", "program": "dft", "known_error": "On magnetic metals in our tests, it missed measured formation enthalpies by 0.08 eV per atom and volumes by 2% on average. Its competing phases and elements may have used one too. Put on one zero, their energies agreed within 0.13 meV per atom in nine of ten, but about one magnetic run in fifty ended in another state."}, "notes": ["A learned potential took the relaxation's first steps, and DFT finished it. No distortion of lower symmetry was looked for, except any that an order of spins or orbitals brings, so the crystal may be unstable against one.", "The hull is built from a list of measured and predicted phases of these elements, in the same method. Most of those were relaxed by a learned potential and then loosely by DFT, which in a few left the potential's cell as it was.", "In our tests the cohesive energies of 22 transition metals missed by 0.4 eV per atom on average, and a compound carries its elements' errors in proportion.", "The states at the Fermi level are averaged over about 0.1 eV.", "The formation energy is relative to ferromagnetic fcc Ni and fcc Cu.", "r²SCAN can give a metal moments that are too large, or that the real one lacks, and can choose the wrong order."], "caution": "Some of these results are doubtful; see the notes after them.", "structure": {"origin_choice": 2, "cell": {"a": 3.544, "c": 6.956}, "sites": [["Ni", "4a", 0, 0.75, 0.125], ["Cu", "4b", 0, 0.25, 0.375]], "relaxed_in": "r²SCAN", "before_relaxation": {"source": "a calculated one from the Alexandria database", "space_group": "I4_1/amd", "origin_choice": 2, "cell": {"a": 3.578, "c": 7.071}, "sites": [["Ni", "4a", 0, 0.75, 0.125], ["Cu", "4b", 0, 0.25, 0.375]]}}, "values": {"formation_energy_eV_per_atom": 0.062, "energy_above_hull_meV_per_atom": 62, "cohesive_energy_eV_per_atom": 4.21, "band_gap_eV": 0.0, "states_at_fermi_level_per_eV_per_atom": 1.07, "unenhanced_sommerfeld_coefficient_mJ_per_K2_per_mol_of_atoms": 2.53, "density_g_per_cm3": 9.29, "volume_Å3_per_atom": 10.92, "magnetic_order": "ferromagnetic", "kind_of_order_is_decided_in_this_method": false, "net_moment_μB_per_formula_unit": 0.5, "dimensions_of_bonding": 3, "is_polar": false, "nearest_neighbours_Å": {"Ni–Cu": 2.48, "Ni–Ni": 2.48}, "neighbours": {"Ni": "4 Ni at 2.48 Å and 8 Cu (4 at 2.48 and 4 at 2.51 Å) [cuboctahedron]", "Cu": "8 Ni (4 at 2.48 and 4 at 2.51 Å) and 4 Cu at 2.48 Å [cuboctahedron]"}, "lowest_mixture_of_other_formulas": [{"formula": "Cu", "share_of_atoms": 0.5}, {"formula": "Ni", "share_of_atoms": 0.5}], "energy_above_that_mixture_meV_per_atom": 62}, "notes_on_the_results": {"notes": ["Another structure of this formula, one from the Materials Project in space group R-3m, lies 23 meV per atom below the crystal. That structure has a formation energy of 0.039 eV per atom and 10.9 Å³ per atom, and is listed with 2 atoms in its primitive cell. On its own mesh of k-points, that structure's gap is zero in r²SCAN.", "The magnetic order is undecided, since the lowest states are too close to rank with confidence."]}, "run_times": {"relaxation_and_ground_state": ["The learned potential PET-OMat, first guess at the structure, which DFT may not use (4 atoms): 10 s on 4 vCPUs (AMD EPYC).", "r²SCAN single point, 4 runs (4 atoms): from 6 s (200 k-points, spin-polarised) to 12 s (972 k-points, spin-polarised, light settings) on 4 vCPUs (AMD EPYC), summing to 32 s.", "r²SCAN single point, 4 runs (spin-polarised): from 12 s (8 atoms, 512 k-points, light settings) to 29 s (8 atoms, 2,400 k-points) on 16 vCPUs (AMD EPYC), summing to 81 s.", "r²SCAN relaxation, 2 runs (4 atoms, 864 k-points, spin-polarised, 6 steps): 17 to 19 s each on 4 vCPUs (AMD EPYC).", "r²SCAN relaxation, 2 runs (spin-polarised): 19 s (4 atoms, 4,800 k-points, 6 steps) and 25 s (8 atoms, 480 k-points, 5 steps) on 16 vCPUs (AMD EPYC).", "r²SCAN single point, 2 runs (spin-polarised, light settings): 48 s (8 atoms, 486 k-points) and 63 s (4 atoms, 972 k-points) on 4 vCPUs (AMD EPYC).", "r²SCAN single point, 3 runs (spin-polarised, light settings): from 35 s to 3.3 min (both of those: 16 atoms, 256 k-points) on 16 vCPUs (AMD EPYC), summing to 5.0 min.", "r²SCAN single point, with its SCF unconverged (16 atoms, 256 k-points, spin-polarised, light settings): 12 min on 4 vCPUs (AMD EPYC).", "r²SCAN single point with band energies (4 atoms, 4,800 k-points, bands at 399 k-points, spin-polarised): 13 s on 16 vCPUs (AMD EPYC).", "Together these used 3.0 vCPU-hours."]}}